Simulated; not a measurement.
{"step": "Ga–H + H on an anion → bare Ga + H₂, in a cell of charge +1", "site": "a dangling bond on Ga, backed by two As and one O", "place": "0.5 Å into the In₀.₅Ga₀.₅As from interface 1, the upper cation-terminated (001) face of In₀.₅Ga₀.₅As under Al₂O₃", "stack": "Al₂O₃ on cation-terminated In₀.₅Ga₀.₅As(001)", "series": ["H that takes the H off one passivated site (at H114, a dangling bond on Ga, backed by two As and one O) in a stack of Al₂O₃ on cation-terminated In₀.₅Ga₀.₅As(001), by that H", "the step X–H + H on an anion → bare X + H₂, in a cell of charge +1 (X is the site's own atom), at the dangling bonds in a stack of Al₂O₃ on cation-terminated In₀.₅Ga₀.₅As(001)"], "model": "The clean cell has 262 atoms and is 11.8 × 11.7 Å in the plane. It repeats 19 Å of In₀.₅Ga₀.₅As and 13 Å of amorphous Al₂O₃, with no vacuum. The cell is a periodic stack of 19 Å of In₀.₅Ga₀.₅As(001), at its own r²SCAN lattice in the plane, and 13 Å of amorphous Al₂O₃, of about 3.2 g/cm³. The alloy is ordered, with In and Ga in alternate planes that are normal to the interface. The channel's two faces have 19 In–O, 14 Ga–O and 2 Ga–H bonds. The film has just enough oxygen to close every shell. The learned potentials NEP89 and PET-MAD melted the film and cooled it over about 140 ps, with restraints that kept the faces' chosen bonds, the layers and a small dipole, and kept it from crystallising. It was chosen from several such quenches for a clean gap and a weak field in the channel, in r²SCAN. r²SCAN made and undid 12 defects in it, to let it settle, and relaxed its atoms and its period. A real interface has many local structures, and this is only one model. The disorder of so small a cell leaves a built-in field of about 0.5 V/nm in the film, in HSE06, which shifts its levels with depth.", "method": "Plane-wave PAW DFT in our DFT code, with waves that fade out about a cutoff of 510 eV and end at 561, the one k-point (¼, ¼, ¼) and 0.01 eV of Gaussian smearing. A model of springs sketched routes for this step, with its possible partners and the sides from which they meet. A learned potential followed those, and proposed 4 routes. The meta-GGA r²SCAN took a single point at each one's top, and relaxed the ends of the lowest 3, with all atoms free in a fixed lattice. It ran a climbing-image nudged elastic band of five inner images on 2 of them, and the one with about the lowest top is given, with a preference for the named bonds and for low ends. The screened hybrid HSE06 then relaxed that route's ends and band again. The values in the double range-separated hybrid HISS are single points on HSE06's structures. A charge's periodic images are removed by this study's own solution of Komsa and Pasquarello's model for layered dielectrics. A band edge is the bulk's in the same functional, lined up by the potential in its layer. Every functional's start, top and end were solved with a search for lower electronic states. This is one step at one site of one model, and another mechanism can be lower. The energies have no vibrations, tunnelling or temperature.", "known_errors": "Against 10 measured activation energies of H₂'s reaction with dangling bonds and of the H's loss, with zero-point terms, HSE06 was 0.35 eV off on average (16% of their size). That missed our marks, but beat predicting no change between like cases. The others' mean misses were: HISS 0.36 eV (17%), r²SCAN 0.39 eV (18%). At the Si and Ge of a channel, its barriers counted from H₂ in the gas were on average 0.33 eV too low (21%), and its energies to free an H atom 0.48 eV too high (18%). Some of the measured barriers count from H₂ dissolved in the oxide, which could move that first error by 0.1 eV (6%) either way. Those are all in Si, SiGe, SiC or SiO₂, and no other material's, passivant's or step's energy was checked. This stack's HSE06 barrier for holes from In₀.₅Ga₀.₅As into amorphous Al₂O₃, as a mean over its interfaces, is 0.50 eV (19%) under one laboratory's measurement. This stack's HSE06 barrier for electrons from the valence edge of In₀.₅Ga₀.₅As into amorphous Al₂O₃, as a mean over its interfaces, is 0.08 eV (2%) under the median of 2 laboratories' measurements. In 162 cases drawn at random, a wider search from another seed found a top over 0.1 eV lower in r²SCAN for 11, by up to 1.05 eV (65% of its barrier). In 124 cases, VASP's r²SCAN barrier on the same structures differed by 0.01 eV on average (0.9%). A site alone was relaxed once from the clean stack's structure, with no search for lower forms. ", "conventions": "The reaction energy is the end's less the start's. Each is this route's own local minimum, with the reactants or the products side by side, and their lowest form can lie well under it. Atoms keep their numbers in the clean stack, but for added ones and the site's own H, which follow those, and z runs across the layers. Each near atom is given in one periodic image, so a bond may cross the cell's edge. An IAO charge is an atom's charge in our DFT code's intrinsic atomic orbitals. This thin cell's gap is wider than the bulk's, so it can hold a carrier on atoms that it would leave in a thick layer.", "bonds_in_HSE06": {"broken": ["Ga102–H263", "O182–H264"], "formed": ["Al130–O182", "H263–H264"]}, "barrier_eV": {"HSE06": 0.78, "HISS": 0.91, "r²SCAN": 0.65}, "reverse_barrier_eV": {"HSE06": 0.18, "HISS": 0.16, "r²SCAN": 0.21}, "reaction_energy_eV": {"HSE06": 0.6, "HISS": 0.75, "r²SCAN": 0.44}, "eV over the neutral dangling bond alone, H₂ in the gas and a hole at the valence edge of In₀.₅Ga₀.₅As": {"start": {"HSE06": -1.42, "HISS": -1.75, "r²SCAN": -1.05}, "top": {"HSE06": -0.64, "HISS": -0.84, "r²SCAN": -0.4}, "end": {"HSE06": -0.82, "HISS": -1.0, "r²SCAN": -0.61}}, "agreement_of_the_functionals": {"spread_of_the_barrier": "0.26 eV, or 33% of HSE06's barrier", "all_give_the_reaction_energy_one_sign": true}, "paths": {"HSE06": {"distance_along_it_angstrom": [0.0, 0.97, 2.07, 2.97, 3.39, 5.33, 6.31], "uncorrected_energy_eV": [0.0, 0.79, 0.66, 0.66, 0.65, 0.63, 0.62], "lengths_angstrom": {"Ga102–H263": [1.58, 1.87, 2.49, 2.78, 2.81, 3.68, 3.81], "Al130–O182": [2.86, 2.46, 2.04, 2.05, 2.03, 2.04, 2.04], "O182–H264": [0.98, 1.58, 2.35, 2.77, 2.97, 3.46, 2.7], "H263–H264": [1.66, 0.84, 0.75, 0.75, 0.75, 0.74, 0.75]}}, "r²SCAN": {"distance_along_it_angstrom": [0.0, 0.63, 1.13, 2.04, 2.77, 3.69, 4.64], "uncorrected_energy_eV": [0.0, 0.14, 0.66, 0.53, 0.52, 0.49, 0.47], "lengths_angstrom": {"Ga102–H263": [1.58, 1.6, 1.85, 2.35, 2.72, 3.27, 3.96], "Al130–O182": [2.83, 2.64, 2.39, 2.04, 2.03, 2.03, 2.03], "O182–H264": [0.98, 1.03, 1.57, 2.24, 2.44, 2.51, 2.73], "H263–H264": [1.67, 1.3, 0.85, 0.76, 0.75, 0.75, 0.75]}}}, "hydrogen's_vibrations_in_r²SCAN": {"moving_atoms_with_all_others_held": ["H263", "H264"], "harmonic_modes_per_cm": {"start": [456, 530, 773, 1096, 1814, 3372], "top": [220, 371, 877, 1009, 1262, 2756], "end": [128, 162, 229, 262, 279, 4360]}, "note": "The top's unstable mode needs atoms that are held here, so it isn't among these, and the top's zero-point term keeps a mode too many.", "zero_point_energy_to_add_eV": {"barrier": {"H": -0.096, "D": -0.068}, "reverse_barrier": {"H": 0.067, "D": 0.047}, "reaction_energy": {"H": -0.163, "D": -0.115}}}, "rates": {"about": "Estimates as (kT/h) exp(−barrier/kT), with any zero-point term above, and with no entropy or tunnelling. They are for atoms that already lie as at that end, so the supply of a reactant isn't in them. A barrier under 0.15 eV has none, nor has a path with no top between its ends, or an end that is held or that lies over a dip. The isotope ratio is from the harmonic partition functions of the modes above. An error of 0.1 eV is a factor of 18 at 125 °C, and of 6 at 400 °C.", "forward at 125 °C": {"log10_per_second": {"HSE06": 4.3, "HISS": 2.6, "r²SCAN": 5.9}, "spread_in_decades": 3.3, "rate_over_that_with_D_for_every_moving_H": 2.0}, "forward at 400 °C": {"log10_per_second": {"HSE06": 8.0, "HISS": 7.1, "r²SCAN": 9.0}, "spread_in_decades": 1.9, "rate_over_that_with_D_for_every_moving_H": 1.4}, "reverse at 125 °C": {"log10_per_second": {"HSE06": 9.8, "HISS": 10.0, "r²SCAN": 9.4}, "spread_in_decades": 0.6, "rate_over_that_with_D_for_every_moving_H": 1.1}, "reverse at 400 °C": {"log10_per_second": {"HSE06": 11.3, "HISS": 11.4, "r²SCAN": 11.1}, "spread_in_decades": 0.3, "rate_over_that_with_D_for_every_moving_H": 1.2}}, "electrons_in_HSE06": {"gap of In₀.₅Ga₀.₅As, eV": 0.52, "start": {"iao_charges": {"H263": -0.17, "H264": 0.39, "Ga102": 0.42, "O182": -0.77}}, "top": {"iao_charges": {"H263": -0.07, "H264": 0.18, "Ga102": 0.56, "O182": -0.87}}, "end": {"iao_charges": {"H263": 0.0, "H264": 0.01, "Ga102": 0.62, "O182": -0.89}}}, "ends_in_HSE06": {"start": [{"atom": "H263", "bonds_angstrom": {"Ga102": 1.581}}, {"atom": "H264", "bonds_angstrom": {"O182": 0.975}}, {"atom": "Ga102", "bonds_angstrom": {"H263": 1.581, "O108": 1.924, "As94": 2.453, "As93": 2.546}, "bond_angles_degrees": [100.7, 106.3, 107.1, 107.2, 114.5, 121.2]}, {"atom": "O182", "bonds_angstrom": {"H264": 0.975, "Al147": 1.818, "Al241": 1.941}, "bond_angles_degrees": [102.8, 105.1, 127.9]}], "end": [{"atom": "H263", "bonds_angstrom": {"H264": 0.746}}, {"atom": "H264", "bonds_angstrom": {"H263": 0.746}}, {"atom": "Ga102", "bonds_angstrom": {"O108": 1.831, "As94": 2.406, "As93": 2.49}, "bond_angles_degrees": [113.9, 115.6, 127.3]}, {"atom": "O182", "bonds_angstrom": {"Al147": 1.798, "Al241": 1.862, "Al130": 2.042}, "bond_angles_degrees": [92.5, 119.1, 142.5]}]}, "near_atoms_in_HSE06_angstrom": {"start": {"H264": [-0.27, 0.08, 0.7], "H263": [0.35, 0.2, -0.83], "O182": [-0.25, -0.48, 1.5], "Ga102": [-0.34, -0.74, -1.9], "Al147": [1.42, -0.3, 2.18], "Al241": [-1.13, -2.11, 0.9], "O108": [-1.33, -2.06, -0.9], "O231": [2.46, -1.12, 1.02], "O167": [-2.8, -1.19, 1.13], "O155": [1.91, 1.36, 2.42], "Al130": [-2.91, 0.23, 2.28], "O256": [0.46, -3.1, 1.26], "O111": [3.44, 1.04, -0.08], "As93": [-1.52, 0.98, -3.36], "O115": [-3.1, 2.28, -0.07], "O229": [-2.25, 1.87, 2.53], "Al188": [2.37, -2.8, 1.75], "As94": [1.23, -1.96, -3.34], "O203": [1.98, -1.26, 3.49], "O149": [-1.77, -3.34, 2.07], "O184": [2.7, 3.4, 0.61], "O139": [-2.59, -0.87, 3.58], "In99": [3.26, 2.62, -1.56], "O131": [-0.15, 1.6, 4.39], "O164": [-0.23, -2.38, 4.08], "Al233": [-0.09, -3.82, 2.96], "O106": [-1.72, 4.56, -1.46]}, "top, those over 0.1 Å from the start": {"H264": [0.0, 0.0, 0.0], "H263": [0.28, 0.26, -0.75], "O182": [-0.36, -0.48, 1.46], "Ga102": [-0.46, -0.87, -2.04], "Al147": [1.28, -0.31, 2.12], "O167": [-2.81, -1.3, 1.06], "Al130": [-2.64, 0.18, 2.12]}, "end, those over 0.1 Å from the start": {"H264": [-0.13, 1.71, 0.03], "H263": [0.23, 2.25, -0.33], "O182": [-0.51, -0.46, 1.59], "Ga102": [-0.5, -0.99, -2.18], "Al147": [1.21, -0.28, 2.11], "O231": [2.35, -1.06, 0.96], "O167": [-2.81, -1.36, 1.04], "Al130": [-2.41, 0.12, 2.06], "Al188": [2.32, -2.71, 1.81], "As94": [1.34, -2.02, -3.35], "O203": [1.92, -1.27, 3.39]}}, "other_routes_in_r²SCAN": ["Its top lies 0.12 eV over the given one's."], "run_times": ["r²SCAN relaxation in our DFT code (262 atoms): 176 s on 16 vCPUs (AMD EPYC).", "r²SCAN single point with a search for lower states in our DFT code, 5 runs (261 to 263 atoms): 114 to 346 s each on 32 vCPUs (AMD EPYC, Intel Xeon).", "sketches of the reaction's routes from a model of springs: 4 s on 2 vCPUs (AMD EPYC).", "searches for saddles and their ends with a learned potential, and not DFT (263 atoms): 34 s on one shared H100.", "r²SCAN single point in our DFT code, 4 runs (263 atoms): 65 to 96 s each on 16 vCPUs (AMD EPYC, Intel Xeon).", "r²SCAN relaxation of a reaction's end in our DFT code, 7 runs (261 to 263 atoms): 138 to 790 s each on 16 vCPUs (AMD EPYC, Intel Xeon).", "r²SCAN elastic band in our DFT code, 2 runs (263 atoms): 859 to 1,400 s each on 32 vCPUs (AMD EPYC, Intel Xeon).", "HSE06 relaxation in our DFT code (262 atoms): 330 s on 32 vCPUs (AMD EPYC).", "HSE06 single point with a search for lower states in our DFT code, 5 runs (261 to 263 atoms): 50 to 96 s each on one H200.", "HSE06 relaxation of a reaction's end in our DFT code, 3 runs (261 to 263 atoms): 17 to 32 s each on one H200.", "HSE06 elastic band in our DFT code (263 atoms): 174 s on one H200.", "HISS single point with a search for lower states in our DFT code, 4 runs (261 to 263 atoms): 66 to 82 s each on one H200.", "HISS single point with a search for lower states in our DFT code (262 atoms): 74 s on one H100.", "r²SCAN displacements of hydrogen in our DFT code, 3 runs (263 atoms): 475 to 739 s each on 16 vCPUs (AMD EPYC, Intel Xeon)."]}